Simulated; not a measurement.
{"formula": "TaSe2", "space_group": "R-3m", "property": "orbital make-up of the electronic states", "method": {"name": "r²SCAN+rVV10, with Löwdin's projections of the states", "program": "our DFT code", "known_error": "In our tests on 61 crystals, our DFT code and VASP agreed within 0.05 eV on a centre and 1 point on a share nine times in ten, but another choice of orbitals often changes a share by 10 to 60% of itself, and typically moves a centre by 0.1 eV, or by 0.3 for an early metal's d and 0.7 for a metal's p."}, "notes": ["Our DFT code projects the states on free atoms' orbitals, made orthogonal by Löwdin's method, and our own script averages over energy, so counts and shares are approximate.", "A shell's centre is the mean energy of the middle 80% of its filled states, over all its element's atoms, and its marks are the means around their 10% and 90% points. Its count includes its share of the bonds, so a formally empty shell has one too.", "Energies are from the Fermi level, and states are counted down to −17 eV. A shell may have gaps between its marks, so its centre is a mean and needn't be a level. Weight in a distant band can pull a mark far out, and the centre too.", "Densities of states are of both spins, and are converged to about 5%, except beside narrow peaks and in dips. Those at the Fermi level are averaged over about 0.1 eV, so beside a steep edge they take in its tail.", "The rest of the states lies in shells that aren't named, such as most elements' outer s, or in no orbital, as between the atoms. Most metals' empty p shells aren't projected on, so their neighbours' counts and shares take in part of that weight.", "These states are calculated without spin–orbit coupling, which would split Se 4p and Ta 5d.", "The remaining notes are on the crystal's structure and ground state.", "A crystal with this formula and space group has been made, but this one began from another, predicted structure, and needn't have the same arrangement of atoms."], "structure": {"cell": {"a": 3.482, "c": 38.211}, "sites": [["Ta", "6c", 0, 0, 0.0824], ["Se", "6c", 0, 0, 0.2081], ["Se", "6c", 0, 0, 0.3729]], "relaxed_in": "r²SCAN+rVV10", "starting_structure": "a calculated one from the Alexandria database"}, "values": {"filled_shells": {"Ta 5d": {"electrons_per_atom": 3.9, "centre_eV": null, "lower_mark_eV": null, "upper_mark_eV": -0.5}, "Se 4p": {"electrons_per_atom": 4.3, "centre_eV": -3.82, "lower_mark_eV": -5.9, "upper_mark_eV": -1.8}}, "states_at_the_fermi_level_per_eV_per_atom": 0.54, "mean_states_per_eV_per_atom_in_ranges_from_the_fermi_level": {"−1.5 to 0 eV": 0.29, "−0.3 to 0 eV": 0.45, "0 to 0.3 eV": 0.59, "0 to 1.5 eV": 0.5}, "shares_at_the_fermi_level_percent": {"Ta 5d": 72, "Se 4p": 24, "the rest": 4}, "states_at_the_fermi_level_per_eV_per_atom_of_its_element": {"Ta 5d": 1.17, "Se 4p": 0.19}}, "ground_state": {"method": "r²SCAN+rVV10", "program": "our DFT code", "energy_above_hull_meV_per_atom": 31, "magnetic_order": "none"}, "notes_on_the_results": {"notes": ["Part of Ta 5d lies far down, among the s bands, which pull its lower mark down to −9.4 eV, and can pull its centre too, which comes out at −3.63 eV, so neither is given as a value.", "Within 1.5 eV of the Fermi level the density of states, per eV and atom and averaged over about 0.1 eV, is highest (0.60) at +1.20 eV. Within 1.5 eV of the Fermi level it is lowest (0.16) at −1.20 eV.", "The remaining notes are on the crystal's structure and ground state.", "The crystal lies 31 meV per atom above another structure of this formula, a measured one (COD 2310532) in space group P6_3/mmc."]}, "run_times": {"this_property": ["Our DFT code, r²SCAN+rVV10 single point with density of states (6 atoms, 12×12×12 k-mesh, 22×22×22 k-mesh for the density of states): 45 s on 16 vCPUs (Intel Xeon)."]}}